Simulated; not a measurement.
{"formula": "Na2BaSnO4", "space_group": "I-42m", "property": "band gap", "method": {"name": "HSE06, without phonons or spin–orbit coupling, but for the values that name the coupling", "program": "dft", "known_error": "In our tests on crystals other than halides to which it gave 4 to 6 eV, HSE06 missed 14 measured band gaps by 0.4 eV on average, nearly always too narrow, and 28 edges of absorption by as much, either way."}, "notes": ["The change that spin–orbit coupling makes to the gap is from HSE06 made self-consistent with it."], "values": {"band_gap_eV": 4.2, "gap_type": "direct", "valence_top_at": "Γ", "conduction_bottom_at": "Γ", "least_direct_gap_eV": 4.2, "band_gap_with_spin_orbit_eV": 4.19, "least_direct_gap_with_spin_orbit_eV": 4.19}, "structure": {"cell": {"a": 5.915, "c": 7.315}, "sites": [["Na", "4d", 0, 0.5, 0.25], ["Ba", "2a", 0, 0, 0], ["Sn", "2b", 0, 0, 0.5], ["O", "8i", 0.1969, 0.1969, 0.3524]], "relaxed_in": "r²SCAN", "starting_structure": "a calculated one from the Alexandria database"}, "ground_state": {"method": "r²SCAN", "program": "dft", "energy_above_hull_meV_per_atom": 65, "band_gap_eV": 3.22, "band_gap_with_spin_orbit_eV": 3.22, "magnetic_order": "none"}, "run_times": {"this_property": ["HSE06 single point with band energies (8 atoms, 75 k-points, bands at 4 k-points): 16 s on 16 vCPUs (Intel Xeon).", "HSE06 single point (8 atoms, 3×3×3 k-mesh): 7 s on 16 vCPUs (Intel Xeon).", "HSE06+SOC single point (8 atoms, 3×3×3 k-mesh): 44 s on 16 vCPUs (Intel Xeon).", "Together these used 18 vCPU-minutes."]}}